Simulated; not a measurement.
{"formula": "AlN", "space_group": "P6_3mc", "property": "the elastic constants, and the bulk, shear and Young's moduli", "method": {"name": "small strains, starting from the crystal as relaxed in BLYP", "program": "our DFT code", "run_in": "BLYP", "as_run": ["Our DFT code strained the relaxed crystal, in BLYP."], "in_general": "The cell is strained slightly along each independent direction, its atoms are relaxed, and the elastic constants are read from the stresses, in the ground state's own method and magnetic order. The moduli are Hill's means for a dense polycrystal at 0 K. They say how a perfect crystal gives at first, and nothing of when it yields or breaks. Our DFT code, VASP or ABINIT gives the forces and stresses, and our own scripts fit the constants to them. Outside our DFT code they also relax the atoms, and they correct VASP's stress for its cutoff."}, "notes": ["Our DFT code strained the relaxed crystal, in BLYP."], "values": {"bulk_modulus_in_GPa": 186, "shear_modulus_in_GPa": 128, "Young's_modulus_in_GPa": 312}, "structure": {"cell": {"a": 3.142, "c": 5.053}, "sites": [["Al", "2b", "1/3", "2/3", 0], ["N", "2b", "1/3", "2/3", 0.3807]], "relaxed_in": "BLYP", "starting_structure": "a measured one from the Crystallography Open Database"}, "notes_on_the_results": {"notes": ["Elastic constants in GPa (atoms relaxed under strains of about 1%, x along a and y in the plane of a and b): C₁₁ = 376, C₁₂ = 114, C₁₃ = 82.8, C₃₃ = 363, C₄₄ = 117.", "A polycrystal, by Hill's mean: bulk modulus 186 GPa, shear modulus 128 GPa, Young's modulus 312 GPa, Poisson's ratio 0.22."]}, "run_times": {"this_calculation": ["Our DFT code, BLYP relaxation in a fixed cell for the elastic constants, 4 runs (4 atoms, 486 k-points): from 2 s (3 steps) to 31 s (4 steps) on 4 vCPUs (Intel Xeon), summing to 42 s."]}}